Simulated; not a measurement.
{"formula": "BeAl6O10", "space_group": "P2_1/c", "property": "relaxed structure and ground state", "method": {"name": "PBE", "program": "VASP 6.6.1", "in_general": "The crystal is relaxed with density functional theory in VASP, a plane-wave PAW code, using PBE, a GGA functional, with spin. DFT starts from a learned potential's guess (PET-MAD or PET-OMat) where that lies near the starting structure, and from the starting structure too where the guess goes far. A few collinear magnetic orders are tried wherever a moment survives, and the relaxation keeps the starting symmetry unless such an order lowers it. All this is at 0 K, for perfectly ordered crystals, without zero-point energy, spin–orbit coupling, a Hubbard U or long-range dispersion forces. VASP gives the energies, forces and stresses, and our own optimiser moves the atoms and the cell, with the stress corrected for the finite cutoff."}, "values": {"volume_Å3_per_atom": 8.93, "density_g_per_cm3": 3.62, "formation_energy_eV_per_atom": -2.959, "band_gap_eV": 5.2, "least_direct_gap_eV": 5.2, "magnetic_order": "none"}, "structure": {"cell": {"a": 9.014, "b": 13.966, "c": 9.65, "beta": 90.02}, "sites": [["Be", "4e", 0.1564, 0.1446, 0.1255], ["Be", "4e", 0.3436, 0.6456, 0.3724], ["Al", "4e", 0.059, 0.1497, 0.4584], ["Al", "4e", 0.1225, 0.6405, 0.5452], ["Al", "4e", 0.1288, 0.5414, 0.2796], ["Al", "4e", 0.1296, 0.7484, 0.2947], ["Al", "4e", 0.1404, 0.5419, 0.8073], ["Al", "4e", 0.1456, 0.1555, 0.7899], ["Al", "4e", 0.3535, 0.6552, 0.0387], ["Al", "4e", 0.3653, 0.0396, 0.0299], ["Al", "4e", 0.3658, 0.0426, 0.5584], ["Al", "4e", 0.3706, 0.2483, 0.0459], ["Al", "4e", 0.3772, 0.1405, 0.2949], ["Al", "4e", 0.4431, 0.649, 0.705], ["O", "4e", 0.0004, 0.0592, 0.8511], ["O", "4e", 0.0043, 0.743, 0.6316], ["O", "4e", 0.0084, 0.0501, 0.3623], ["O", "4e", 0.0088, 0.6556, 0.8698], ["O", "4e", 0.019, 0.6464, 0.377], ["O", "4e", 0.2414, 0.6488, 0.7109], ["O", "4e", 0.2447, 0.0555, 0.7095], ["O", "4e", 0.2454, 0.1498, 0.9708], ["O", "4e", 0.2443, 0.2378, 0.2056], ["O", "4e", 0.2483, 0.5559, 0.447], ["O", "4e", 0.2492, 0.0538, 0.1995], ["O", "4e", 0.253, 0.6511, 0.2185], ["O", "4e", 0.2551, 0.7383, 0.4544], ["O", "4e", 0.2589, 0.552, 0.9608], ["O", "4e", 0.2605, 0.15, 0.4609], ["O", "4e", 0.4809, 0.1486, 0.1288], ["O", "4e", 0.4918, 0.1533, 0.621], ["O", "4e", 0.4932, 0.5499, 0.6078], ["O", "4e", 0.4959, 0.2432, 0.3835], ["O", "4e", 0.4972, 0.5595, 0.1044]], "relaxed_in": "PBE", "starting_structure": "a measured one from the Crystallography Open Database", "before_relaxation": {"space_group": "P2_1/c", "cell": {"a": 8.924, "b": 13.812, "c": 9.548, "beta": 90.03}, "sites": [["Be", "4e", 0.1557, 0.1441, 0.1254], ["Be", "4e", 0.3444, 0.645, 0.3722], ["Al", "4e", 0.0586, 0.1494, 0.4588], ["Al", "4e", 0.1229, 0.6407, 0.5451], ["Al", "4e", 0.1289, 0.5412, 0.2797], ["Al", "4e", 0.1301, 0.7484, 0.2944], ["Al", "4e", 0.1405, 0.542, 0.8074], ["Al", "4e", 0.1456, 0.1559, 0.7904], ["Al", "4e", 0.3535, 0.6554, 0.0389], ["Al", "4e", 0.3653, 0.0397, 0.0301], ["Al", "4e", 0.3657, 0.0426, 0.5586], ["Al", "4e", 0.3702, 0.2484, 0.0456], ["Al", "4e", 0.3768, 0.1405, 0.2951], ["Al", "4e", 0.4433, 0.6489, 0.7055], ["O", "4e", 0.0005, 0.059, 0.852], ["O", "4e", 0.0046, 0.7432, 0.6312], ["O", "4e", 0.008, 0.0497, 0.3624], ["O", "4e", 0.0087, 0.6556, 0.8692], ["O", "4e", 0.02, 0.6464, 0.3767], ["O", "4e", 0.2416, 0.6487, 0.7108], ["O", "4e", 0.245, 0.0557, 0.7097], ["O", "4e", 0.2454, 0.1501, 0.9704], ["O", "4e", 0.2447, 0.2379, 0.206], ["O", "4e", 0.2482, 0.5555, 0.4472], ["O", "4e", 0.2492, 0.0535, 0.1999], ["O", "4e", 0.2531, 0.651, 0.2179], ["O", "4e", 0.2548, 0.7387, 0.4546], ["O", "4e", 0.259, 0.552, 0.961], ["O", "4e", 0.2604, 0.1498, 0.461], ["O", "4e", 0.4797, 0.1485, 0.1285], ["O", "4e", 0.4919, 0.1533, 0.6204], ["O", "4e", 0.4936, 0.5497, 0.608], ["O", "4e", 0.4957, 0.2431, 0.3832], ["O", "4e", 0.4972, 0.5592, 0.1052]]}}, "measured": ["The calculation began from the structure of COD 1531069 (Alimpiev et al., Journal of Crystal Growth, 2002)."], "notes_on_the_results": {"notes": ["Relaxed BeAl₆O₁₀: space group P2_1/c, 136 atoms in the primitive cell, 8.93 Å³ per atom, 3.62 g/cm³", "Neighbours: Be1 and Be2 have 4 O at 1.58 to 1.72 Å [BeO₄ tetrahedron, angles 97 to 122°]. Al1 and Al12 have 4 O at 1.73 to 1.82 Å [AlO₄ tetrahedron, angles 106 to 117°]. Al2, Al3, Al4, Al8, Al10 and Al11 have 6 O at 1.84 to 2.08 Å [AlO₆ octahedron, uneven bonds, angles 79 to 104°]. Al5, Al6, Al7 and Al9 have 6 O at 1.83 to 2.08 Å [AlO₆ octahedron, uneven bonds, angles 76 to 105°]. O1, O2, O4, O17, O19 and O20 have 4 Al at 1.77 to 2.08 Å. O3 and O18 have 3 Al at 1.73 to 1.86 Å. O5, O8, O9, O10, O11, O12, O13 and O16 have 1 Be at 1.58 to 1.72 Å and 3 Al at 1.86 to 2.08 Å. O6 and O15 have 4 Al at 1.82 to 2.01 Å. O7 and O14 have 3 Al at 1.83 to 1.89 Å. The shortest Be–Al distance is 2.52 Å and Al–Al 2.73 Å.", "Formation energy: −2.959 eV per atom, from hcp Be (space group P6_3/mmc), fcc Al (space group Fm-3m) and O₂ molecules.", "Magnetism: no moments survive from a start with parallel spins.", "Band gap (PBE): 5.20 eV, direct, at Γ. The valence bands are as high at a point near k = (0.19, 0, 0.34), to within 0.01 eV. Here k is in the reciprocal axes of the conventional cell."]}, "run_times": {"this_calculation": ["The learned potential PET-MAD, first guess at the structure, which DFT may not use (136 atoms): 37 s on 4 vCPUs (AMD EPYC).", "VASP, PBE single point, 2 runs (136 atoms): 12 min (4 k-points, spin-polarised, light settings) and 40 min (24 k-points) on 32 vCPUs.", "The learned potential PET-OMat, finite-difference Hessian to precondition DFT's relaxation (136 atoms): 85 s on 4 vCPUs (AMD EPYC).", "VASP, PBE relaxation (136 atoms, 4 k-points, 4 steps): 37 min on 32 vCPUs (AMD EPYC).", "VASP, PBE single point with band energies (136 atoms, 8 k-points, bands at 56 k-points): 2.0 h on 32 vCPUs (AMD EPYC).", "Together these used 113 vCPU-hours."]}}